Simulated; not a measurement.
{"formula": "MgFeScO4", "space_group": "Imma", "property": "refractive index and optical absorption", "method": {"name": "r²SCAN+U by independent particles, moved to HSE06's gap, without excitons, local fields, phonons or spin–orbit coupling", "program": "dft", "known_error": "We have no test on magnets, and in our tests on 54 other crystals with direct gaps over 1.2 eV, it missed the refractive index measured below the gap by 3% on average."}, "notes": ["In a magnet one shift for all transitions is crude, and those within an ion's own shell, which colour many such crystals, are missing.", "The onsets share the error of HSE06's gap. In our tests on 44 magnetic insulators of 3d metals, HSE06 missed the measured gap, mostly an edge of absorption, by 0.7 eV on average, and was usually too wide.", "The remaining notes are on the crystal's structure and ground state.", "In our tests on oxides, the gap in r²SCAN with a U missed measured ones by 0.5 eV on average, and was about as often too wide as too narrow.", "r²SCAN+U can choose the wrong magnetic order, or give one to a crystal that really has none."], "structure": {"cell": {"a": 5.992, "b": 6.113, "c": 8.516}, "sites": [["Mg", "4c", 0.25, 0.25, 0.25], ["Fe", "4e", 0, 0.25, 0.6292], ["Sc", "4a", 0, 0, 0], ["O", "8h", 0, 0.0095, 0.2456], ["O", "8i", 0.2401, 0.25, 0.0045]], "relaxed_in": "r²SCAN+U (U = 2.5 eV on Fe)", "starting_structure": "a calculated one from the Alexandria database"}, "values": {"refractive_index_at_long_wavelengths": 1.96, "electronic_permittivity": 3.85, "refractive_index_at_589_nm": 2.01, "refractive_index_at_589_nm_by_polarisation": {"along a": 1.99, "along b": 2.03, "along c": 2.03}, "birefringence_at_long_wavelengths": 0.039, "birefringence_at_589_nm": 0.043, "abbe_number": 26, "onset_of_direct_absorption_at_1_per_μm_eV": 4.38, "onset_above_band_gap_eV": 0.14, "onset_of_direct_absorption_at_10_per_μm_eV": 4.65, "direct_absorption_at_589_nm_per_μm": 0, "efficiency_of_an_ideal_solar_cell_0.5_μm_thick_by_direct_absorption_percent": 0.0}, "ground_state": {"method": "r²SCAN+U", "program": "dft", "energy_above_hull_meV_per_atom": 48, "magnetic_order": "antiferromagnetic"}, "notes_on_the_results": {"notes": ["Every transition is moved up by 1.09 eV, which makes the least direct gap 4.24 eV, as in HSE06. That is also its band gap.", "The transition across r²SCAN+U's least direct gap is forbidden or nearly so: its Kane energy 2|p|²/m is under 0.01 eV. The first transition at that point whose mean Kane energy is 1 eV or more lies 2.54 eV higher.", "The polarisations' onsets lie close together: their spread, from where one reaches 1 per μm to where all do, is 0.03 eV.", "Up to 11 eV, the mean ε₂, smoothed, has peaks of 3.5 at 5.1 eV, 4.4 at 7.7 eV and 4.4 at 10.3 eV."]}, "run_times": {"this_property": ["HSE06 single point with band energies (28 atoms, 24 k-points, bands at 4 k-points, spin-polarised): 88 s on 16 vCPUs (AMD EPYC).", "r²SCAN+U single point with independent-particle optics, 2 runs (28 atoms, 144 k-points, spin-polarised): 50 s (1 k-point for the optics, 81 empty bands) and 18 min (113 empty bands) on 16 vCPUs (AMD EPYC).", "Together these used 5.5 vCPU-hours."]}}